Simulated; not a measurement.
{"formula": "AgCoRuF6", "space_group": "P-31c", "property": "Mössbauer parameters", "of": {"nucleus": "99Ru"}, "method": {"name": "r²SCAN", "program": "dft", "known_error": "In our tests its isomer shifts missed 11 measured ones by 0.06 mm/s on average, of a range of 1.9."}, "notes": ["The parameters are for atoms at rest. Velocities are for the γ ray of 89.4 keV. They are calculated without the U, on the structure and in the magnetic order that r²SCAN+U gave.", "The hyperfine field rests on the calculated magnetic order, leaves out its orbital and dipolar parts, which can be as large, and isn't given as a value. In our tests on two oxides, with parallel spins, it was 0.9 and 2.9 times the measured one.", "The isomer shift is against Ru metal, from the density at the nucleus by a straight line that is fitted to the measured shifts of 11 sites. Four of those are complex ions, which we calculated in salts of our own choice. We haven't compared this nucleus's calculated couplings with measured ones.", "A range runs over a site's atoms, which the magnetic state makes differ.", "The remaining notes are on the crystal's structure and ground state.", "r²SCAN+U can choose the wrong magnetic order, or give one to a crystal that really has none."], "caution": "Some of these results are doubtful; see the notes after them.", "structure": {"cell": {"a": 5.383, "c": 10.25}, "sites": [["Ag", "2b", 0, 0, 0], ["Co", "2c", "1/3", "2/3", 0.25], ["Ru", "2d", "2/3", "1/3", 0.25], ["F", "12i", 0.0063, 0.3577, 0.6477]], "relaxed_in": "r²SCAN+U (U = 2.3 eV on Co)", "starting_structure": "a calculated one from the Alexandria database"}, "values": {"sites": {"Ru": {"isomer_shift_mm_per_s": {"from": -0.82, "to": -0.77}, "quadrupole_coupling_mm_per_s": null, "contact_hyperfine_field_T": null}}}, "ground_state": {"method": "r²SCAN+U", "program": "dft", "energy_above_hull_meV_per_atom": 56, "magnetic_order": "antiferromagnetic", "kind_of_order_is_decided_in_this_method": false}, "notes_on_the_results": {"notes": ["At Ru the quadrupole coupling comes out as 0.55 mm/s in size. That isn't given as a value, since a coarser mesh of k-points changes it by 0.33 mm/s.", "At Ru the calculation gives a contact hyperfine field of size 15.4 to 21.2 T.", "By the DFT code in r²SCAN the crystal is a metal, with moments of up to 2.63 μB, so these values are of another state than the DFT code's in r²SCAN+U.", "The remaining notes are on the crystal's structure and ground state.", "The magnetic order is undecided, since the lowest states are too close to rank with confidence.", "The gap depends on the order: in r²SCAN+U and on the same k-points, another state, with a net moment of 4.0 μB per formula unit, has a gap that is 0.06 eV narrower.", "The electrons with a U may settle in several states, and this is the lowest that a search found in this cell.", "The crystal has moments on Ru, which has no U, and in our tests on such compounds the gap in r²SCAN+U was typically a third of HSE06's.", "The ground state leaves out spin–orbit coupling, which is strong on Ru, and can change or remove the moments, and with them the order and any gap."]}, "run_times": {"this_property": ["r²SCAN single point (18 atoms, 48 k-points, spin-polarised): 74 s on 4 vCPUs (AMD EPYC).", "r²SCAN single point (18 atoms, 405 k-points, spin-polarised): 77 s on 16 vCPUs (AMD EPYC).", "r²SCAN single point with electric field gradients, 2 runs (18 atoms, spin-polarised): 95 s (405 k-points) and 2.6 min (1,008 k-points) on 16 vCPUs (AMD EPYC).", "Together these used 92 vCPU-minutes."]}}